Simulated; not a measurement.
{"formula": "Cd4ZnTe5", "space_group": "R3m", "property": "surface energy and band edges", "of": {"face": "(1 0 -1 1)", "terminations": ["Zn, with Te at 0.18 Å beneath it as cut", "Te, with Cd at 0.20 Å, Te at 0.77 Å, Cd at 0.97 Å, Te at 1.58 Å, Cd at 1.77 Å, Te at 2.35 Å and Cd at 2.55 Å beneath it as cut"]}, "method": {"name": "r²SCAN+rVV10 on a slab", "program": "dft"}, "notes": ["The cut breaks 5.9 Cd–Te (2.80 to 2.81 Å) and 2.4 Zn–Te (2.73 Å) bonds per nm², for the two new faces together.", "The slab's two sides differ, so its energy and stress are their means, and any pair of numbers is in the order of the terminations.", "The slab is bare and stoichiometric. A learned potential (PET-OMat) chose its cut.", "The values leave out spin–orbit coupling.", "The remaining notes are on the crystal's structure and ground state.", "Without spin–orbit coupling, a narrow gap in r²SCAN+rVV10 of a compound of Sb, Te, Hg or Tl can be too wide as well as too narrow.", "With spin–orbit coupling a gap in r²SCAN+rVV10 is usually too narrow, so it needn't be nearer the real one than the gap without."], "caution": "Some of these results are doubtful; see the notes after them.", "structure": {"cell": {"a": 4.543, "c": 55.94}, "sites": [["Cd", "3a", 0, 0, 0], ["Cd", "3a", 0, 0, 0.1969], ["Cd", "3a", 0, 0, 0.4015], ["Cd", "3a", 0, 0, 0.5985], ["Zn", "3a", 0, 0, 0.7997], ["Te", "3a", 0, 0, 0.1465], ["Te", "3a", 0, 0, 0.3512], ["Te", "3a", 0, 0, 0.5482], ["Te", "3a", 0, 0, 0.7526], ["Te", "3a", 0, 0, 0.9497]], "relaxed_in": "r²SCAN+rVV10", "starting_structure": "a calculated one from the Alexandria database", "slab": {"atoms": 50, "thickness_A": 19.6, "surface_cell": {"a": 4.54, "b": 18.83, "gamma": 96.9}}}, "values": {"mean_surface_energy_J_per_m2": null, "ionisation_energy_eV": null, "electron_affinity_eV": null}, "ground_state": {"method": "r²SCAN+rVV10", "program": "dft", "energy_above_hull_meV_per_atom": 14, "magnetic_order": "none"}, "notes_on_the_results": {"notes": ["As cut, the slab has an electric field inside, from a polar cut or from charge that passes between its sides, and it wasn't relaxed. Another termination of this face needn't have one. Such a field tilts a slab's levels, and makes its energy depend on its thickness. So its figures are unreliable, and none is given as a value."], "on_the_method": {"known_error": "None applies, since it gives no value."}}, "run_times": {"this_property": ["The learned potential PET-OMat, first guess at the structure, which DFT may not use (10 atoms): 15 s on 4 vCPUs (Intel Xeon).", "The learned potential PET-OMat, screening and relaxations of candidate slabs, 4 runs (at most 128 atoms): from 60 s (1 face) to 4.9 min (14 faces) on 16 vCPUs, summing to 8.6 min.", "r²SCAN+rVV10 relaxation in a fixed cell, 3 runs (cell with vacuum): from 50 s (50 atoms, 3 k-points, 4 steps) to 3.0 min (80 atoms, 3 k-points, 5 steps) on 16 vCPUs, summing to 6.3 min.", "r²SCAN+rVV10 relaxation in a fixed cell (50 atoms, 4 k-points, cell with vacuum, 4 steps): 5 s on one H100 GPU.", "r²SCAN+rVV10 single point, 2 runs (cell with vacuum): 4 s (50 atoms, 6 k-points) and 12 s (80 atoms, 21 k-points) on one H100 GPU.", "r²SCAN+rVV10 single point, 6 runs: from 16 s (10 atoms, 66 k-points) to 4.4 min (10 atoms, 609 k-points) on 4 vCPUs, summing to 8.9 min.", "r²SCAN+rVV10 single point, 13 runs: from 22 s (50 atoms, 2 k-points, cell with vacuum) to 4.7 min (80 atoms, 21 k-points, cell with vacuum) on 16 vCPUs (AMD EPYC), summing to 27 min.", "r²SCAN+rVV10 single point with band energies, 2 runs (80 atoms, cell with vacuum): 4.9 min (6 k-points, bands at 11 k-points) and 5.3 min (5 k-points, bands at 13 k-points) on 16 vCPUs (AMD EPYC).", "r²SCAN+rVV10 single point with band energies, 2 runs (10 atoms, bands at 1 k-point): 5 s (25 k-points) and 13 s (49 k-points) on 4 vCPUs.", "HSE06 single point (10 atoms, 49 k-points): 13 s on 16 vCPUs (AMD EPYC).", "HSE06 single point (50 atoms, 2 k-points, cell with vacuum): 51 min on 16 vCPUs (AMD EPYC).", "HSE06 single point (50 atoms, 3 k-points, cell with vacuum): 38 min on 32 vCPUs (AMD EPYC).", "Together these used 48 vCPU-hours and 21 s of an H100.", "These runs were for 6 cuts of its faces together."]}}